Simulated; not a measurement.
{"formula": "Sr2In3Bi3", "space_group": "Pmmm", "property": "Bader charges", "method": {"name": "r²SCAN+rVV10, with Bader's analysis of the density", "program": "our DFT code", "known_error": "In our tests on over 100 crystals, our DFT code's and VASP's mean charges of an element differed by 0.01 e in the median, and by about 0.3 e at most, in perchlorates, where our DFT code's match a calculation with all the electrons."}, "notes": ["Sites are numbered by element in the order of the structure's list, and are given only where an element's atoms differ by 0.05 e or more.", "A Bader charge is not an oxidation state: in a salt it's usually smaller, and in an alloy it also counts how the atoms share the space.", "Our own script averages the atoms' charges, and gives any maximum of the density on a bond between two like atoms of a non-metal or metalloid to those atoms.", "Electrons between the atoms, as in an electride, count as an atom's unless the density has a maximum there.", "The values leave out spin–orbit coupling."], "structure": {"cell": {"a": 4.817, "b": 5.058, "c": 9.866}, "sites": [["Sr", "2q", 0, 0, 0.2515], ["In", "1e", 0, 0.5, 0], ["In", "2t", 0.5, 0.5, 0.2312], ["Bi", "1b", 0.5, 0, 0], ["Bi", "1d", 0.5, 0, 0.5], ["Bi", "1g", 0, 0.5, 0.5]], "relaxed_in": "r²SCAN+rVV10", "starting_structure": "a calculated one from the Alexandria database"}, "values": {"mean_charges_e": {"Sr": 1.32, "In": -0.19, "Bi": -0.69}, "charges_of_unlike_sites_e": {"In1": -0.23, "In2": -0.16, "Bi1": -0.85, "Bi2": -0.68, "Bi3": -0.55}, "mean_basin_volumes_Å3": {"Sr": 19.7, "In": 29.9, "Bi": 37.2}}, "ground_state": {"method": "r²SCAN+rVV10", "program": "our DFT code", "energy_above_hull_meV_per_atom": 72, "magnetic_order": "none"}, "run_times": {"this_property": ["Our DFT code, r²SCAN+rVV10 single point with Bader charges (8 atoms, 392 k-points): 11 s on 16 vCPUs (AMD EPYC)."]}}